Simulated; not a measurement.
{"formula": "Ra2B5O9I", "space_group": "Pnn2", "property": "point defect", "of": {"defect": "K on Ra's site", "site": ["Ra", "4c", 0.2235, 0.5451, 0.1549]}, "method": {"name": "r²SCAN supercell at one k-point, searched from several starting structures in PBEsol, corrected for its size, and set against HSE06's band edges", "program": "VASP 6.6.1, with our DFT code for the band edges and the permittivity, and pydefect 0.10.1 for the correction", "known_error": "Twenty-four acceptors' levels were 0.26 eV from measured ones on average, and mostly too deep, and localised holes were up to 0.8 eV too deep; formation energies were 0.5 eV off for Schottky and Frenkel pairs, nearly all in halides, and a like calculation of neutral oxygen vacancies was 0.8 eV off."}, "notes": ["The remaining notes are on the crystal's structure and ground state.", "Nearly all the compounds of Ra from which the hull is built are copies of like elements' compounds, so a missing competing phase is likelier than usual.", "The gap in r²SCAN is typically 20 to 30% too narrow, by our tests.", "With spin–orbit coupling a gap in r²SCAN is usually too narrow, so it needn't be nearer the real one than the gap without."], "caution": "Some of these results are doubtful; see the notes after them.", "values": {"host_band_gap_eV": 5.35, "stable_charges": [0, -1], "further_charges_may_be_stable": true, "transition_levels": [{"charges": "0/-1", "above_valence_band_eV": 1.4, "below_conduction_band_eV": 3.95, "kind": "hole localised at the defect"}], "formation_energy_with_fermi_level_at_valence_band_top_eV": {"0": 1.94, "-1": 3.34}, "formation_energy_with_fermi_level_in_mid_gap_eV": 0.67, "growth_for_these_energies": {"favours_the_defect": "most", "chemical_potentials_from_elements_at_0_K_eV": {"K": -2.36, "Ra": -4.07}, "in_equilibrium_with": ["the phases into which the crystal would decompose, in its place", "I₂ gas at 1000 K and 1 bar", "solid RaI₂ (structure by analogy)", "solid KI from the Materials Project"]}, "unpaired_electrons": {"0": 1, "-1": 0}, "capture_of_a_carrier": {"charge_before": 0, "captures": "electron", "zero_phonon_line_eV": 3.95, "relaxation_energy_eV": 1.43, "mean_phonon_energy_meV": 107, "huang_rhys_factor": null, "classical_barrier_to_nonradiative_capture_eV": 1.11, "emission_peak_if_radiative_eV": 2.52, "emission_width_at_300_K_eV": 0.94}}, "structure": {"cell": {"a": 12.027, "b": 11.881, "c": 6.745}, "sites": [["Ra", "4c", 0.0218, 0.2125, 0], ["Ra", "4c", 0.2235, 0.5451, 0.1549], ["B", "4c", 0.0477, 0.7324, 0.4697], ["B", "4c", 0.1763, 0.2963, 0.5], ["B", "4c", 0.216, 0.7156, 0.6782], ["B", "4c", 0.232, 0.8121, 0.3431], ["B", "4c", 0.2571, 0.9851, 0.1334], ["O", "4c", 0.062, 0.2763, 0.418], ["O", "4c", 0.0923, 0.7193, 0.654], ["O", "4c", 0.1212, 0.7542, 0.3134], ["O", "4c", 0.1851, 0.2625, 0.7092], ["O", "4c", 0.1997, 0.4193, 0.4837], ["O", "4c", 0.2168, 0.9342, 0.3009], ["O", "4c", 0.2417, 0.7301, 0.8853], ["O", "4c", 0.2432, 0.0989, 0.0977], ["O", "4c", 0.2326, 0.3, 0.0496], ["I", "2a", 0, 0, 0.6393], ["I", "2b", 0, 0.5, -0.1325]], "relaxed_in": "r²SCAN", "starting_structure": "a guess, made by putting other elements into a known structure and scaling its cell"}, "ground_state": {"method": "r²SCAN", "program": "our DFT code", "energy_above_hull_meV_per_atom": 8, "magnetic_order": "none"}, "notes_on_the_results": {"notes": ["Charges from +1 to −1 were calculated, in a supercell of 136 atoms whose images lie 13.5 Å apart. There, at one mean-value k-point, away from Γ, VASP relaxed ten defect structures with PBEsol, and then, with r²SCAN, the best at each charge that the defect held. A relaxation stops, often at its first step in the second functional, once it is predicted to gain under 4 meV more in the first or 8 meV in the second, and that gain is counted. One that runs out of steps may have up to 50 meV left. The size correction (after Kumagai and Oba) uses a static permittivity of 6.8 to 7.4 by axis. Of two sites it is on the one that is lowest at a charge of −1, by 0.04 eV in PBEsol. Its other charges were started only there, and on another site its levels may differ.", "Aligned by the mean electrostatic potential, HSE06's valence-band top lies 0.50 eV below r²SCAN's, and its conduction-band bottom 0.17 eV above r²SCAN's, whose gap is 4.68 eV with the supercell's settings. These values leave out spin–orbit coupling, which narrows the ground state's gap by 0.15 eV. Unless it is said below, a deep level stays put while those edges move, so its depth changes by that edge's shift.", "At the level (0/−1) the hole is localised on a single O (one with 2 B, 1 K and 1 Ra neighbours). Its energy is taken from the orbital that it empties, in the distorted cell with that orbital filled, since r²SCAN would spread it out, and moves with the valence-band top from r²SCAN to HSE06. It isn't known whether the defect can turn positive, since no starting structure put a second hole into the first one's distortion.", "At a charge of −1, it has 7 O at 2.67 to 3.10 Å and 2 I at 3.25 Å, where Ra had 7 O at 2.69 to 3.08 Å and 2 I at 3.36 Å. At a charge of 0 the defect has the localised hole. 78% of its orbital is on one O, with 14% in all on two more O nearby. The first O's 2 bonds to B, of 1.43 to 1.47 Å, lengthen by between 0.09 and 0.15 Å, its bond to K, of 2.85 Å, lengthens by 0.12 Å, and its bond to Ra, of 3.22 Å, lengthens by 0.20 Å.", "These energies put the crystal 8 meV per atom above its competing phases of other formulas, which is within the functional's error, so it is taken as level with them, which narrows the chemical potentials' range or fixes them.", "At a charge of 0 the defect can capture an electron from the conduction-band bottom, which frees 3.95 eV. The atoms then move, by 3.5 amu^½ Å in mass-weighted distance, and give 1.43 eV to phonons, so the emission peaks at 2.52 eV. Of that relaxation, 0.31 eV is the correction for the cell's size, mostly for the ions' polarisation beyond it. The motion and its forces are only those within the cell. By the forces that set off that motion, the phonons' mean energy is 107 meV, and so the Huang–Rhys factor is 13. That makes the band 0.92 eV wide at half its height in the cold, and 0.94 eV at 300 K. The two states' parabolas cross 1.1 eV up, which is the classical barrier to capture without light. Any error in HSE06's gap passes into these energies. Stiff modes rule the phonons' mean energy, and far softer ones the atoms' motion, so that Huang–Rhys factor can't be trusted. The electron is taken from its band's edge, though by this method it first traps itself in this crystal, by 0.52 eV, which would lower the zero-phonon line by as much. In our tests in GaN, this method's emission peaks were 0.15 to 0.9 eV too low.", "By this method a hole also traps itself in the perfect crystal, by 0.87 eV, so no more than the rest of its depth binds it to the defect.", "With the Fermi level at the valence-band top, the formation energy is 3.65 eV at a charge of +1. By these runs that charge is never stable, and in a larger cell the defect may not keep it.", "I₂ and O₂ are taken as no richer than at 1000 K and 1 bar, and all else is at 0 K. With the Fermi level less than 2.01 eV below the conduction-band bottom its energy is below zero, so it would form until it had pushed the Fermi level back.", "Only the nearest neighbours are listed, so longer bonds may be left out. HSE06 often makes so wide a gap too narrow, by a few tenths of an eV or, in the widest, by over 2 eV, so levels may lie further from one edge or both than is given, and one just inside the true gap may be missed. The edges' error also passes into the formation energies of charged states, and of those with a shallow or localised carrier.", "The remaining notes are on the crystal's structure and ground state.", "The crystal's relaxation moved far from the starting structure.", "The ground state's band edges weren't searched for again with spin–orbit coupling, so its gap with that may be too wide."]}, "run_times": {"this_property": ["Our DFT code, r²SCAN single point (68 atoms, 12 k-points): 42 s on 16 vCPUs (Intel Xeon).", "Our DFT code, HSE06 single point with band energies (68 atoms, 4 k-points, bands at 1 k-point): 6.4 min on 32 vCPUs (Intel Xeon).", "Our DFT code, r²SCAN single point with band energies (68 atoms, 45 k-points, bands at 4 k-points): 2.2 min on 16 vCPUs (Intel Xeon).", "Our DFT code, r²SCAN DFPT Γ-point phonons, permittivity and Born charges with their ground state (68 atoms, 12 k-points, 96-point k-mesh for the field's response in a reduced basis): 90 min on 32 vCPUs (Intel Xeon).", "pydefect, finite-size charge corrections, 22 runs: 2 to 4 s each on 4 vCPUs, summing to 55 s.", "Its runs, timed or not, include those on the perfect crystal, and any on an element, but not those behind its hull of competing phases."]}}